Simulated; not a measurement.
{"material": "amorphous Hf₅₄La₄₆ oxide", "nominal_atomic_percent": {"Hf": 19.49, "La": 16.61, "O": 63.9}, "how_its_cells_were_made": "The learned potential PET-MAD-S 1.6 cooled 6 melts of about 97 atoms (starting temperature 4200 to 4500 K) at 96 to 280 K/ps, with its pressure corrected to DFT's, to 45% of their starting temperature, and then to 300 K in a few ps. VASP, in r²SCAN+rVV10 without spin, then relaxed each glass's atoms and volume at 0 K. Springs kept the hot anions from pairing. So fast a quench leaves more disorder than a real glass has, and the composition may really crystallise or unmix.", "cell": "Number 2 of 6. One cell's values scatter about the glass's.", "atoms_in_the_cell": {"Hf": 19, "La": 16, "O": 62}, "structure": {"method": "A learned potential's quench, last relaxed in r²SCAN+rVV10 by our DFT code.", "cubic_cell_side_angstrom": 11.208, "positions_angstrom": {"Hf": [[7.1, 2.01, 6.98], [6.06, 2.45, 0.8], [6.89, 8.26, 9.61], [2.94, 5.36, 8.62], [1.19, 5.44, 0.19], [4.05, 10.72, 1.68], [1.14, 10.78, 2.41], [7.0, 10.16, 1.25], [7.68, 6.77, 6.1], [9.97, 1.01, 5.61], [9.79, 0.96, 2.34], [0.4, 6.35, 6.25], [7.3, 10.11, 6.35], [1.2, 11.0, 8.82], [10.08, 8.83, 7.48], [9.58, 3.86, 0.45], [4.17, 8.48, 7.04], [7.88, 3.77, 3.8], [9.54, 5.62, 8.92]], "La": [[4.55, 5.47, 1.22], [10.67, 8.59, 10.99], [1.8, 10.2, 5.51], [5.36, 8.39, 3.91], [8.88, 0.93, 9.66], [0.3, 2.94, 7.84], [6.41, 4.67, 9.39], [9.63, 8.94, 3.75], [4.85, 0.31, 8.71], [3.35, 8.38, 10.6], [4.65, 4.86, 5.48], [1.27, 3.45, 3.71], [5.01, 1.36, 4.36], [2.12, 7.19, 3.09], [2.06, 2.12, 0.08], [8.0, 6.57, 1.23]], "O": [[7.42, 5.65, 4.45], [2.35, 5.0, 1.83], [0.63, 8.4, 6.55], [0.88, 9.07, 3.5], [3.2, 8.23, 5.27], [10.68, 10.52, 1.32], [5.34, 9.92, 5.94], [10.62, 7.31, 8.73], [4.45, 6.16, 3.47], [6.81, 8.31, 2.06], [10.28, 10.15, 8.97], [2.93, 11.16, 3.52], [3.48, 3.16, 4.42], [0.31, 3.72, 0.92], [8.0, 9.35, 10.83], [8.98, 4.58, 2.31], [3.09, 5.98, 10.63], [7.94, 8.44, 7.71], [10.33, 5.77, 10.98], [6.77, 2.44, 8.91], [8.39, 10.79, 2.56], [10.57, 4.98, 7.29], [4.33, 1.54, 1.45], [9.44, 10.19, 6.09], [5.69, 10.69, 2.86], [9.22, 1.93, 7.3], [5.6, 7.07, 6.34], [0.68, 1.55, 2.28], [9.67, 7.21, 5.92], [9.46, 3.68, 9.6], [3.17, 7.3, 8.32], [9.7, 7.77, 1.85], [4.73, 3.59, 11.02], [0.46, 0.34, 6.98], [8.06, 6.62, 9.94], [2.26, 10.96, 0.76], [2.01, 5.18, 6.86], [7.33, 4.09, 0.32], [5.14, 10.06, 0.12], [6.95, 0.8, 0.17], [5.16, 1.45, 6.72], [6.67, 3.31, 5.47], [3.65, 8.68, 1.99], [0.2, 2.49, 5.52], [2.75, 1.06, 9.35], [1.51, 4.24, 9.64], [9.3, 1.92, 0.7], [1.28, 7.38, 0.75], [5.69, 7.01, 10.73], [7.23, 0.0, 8.05], [4.57, 4.6, 7.94], [10.81, 11.2, 4.02], [9.23, 2.23, 3.92], [0.71, 5.77, 4.42], [7.62, 0.68, 5.44], [0.19, 1.34, 9.72], [6.39, 2.99, 2.74], [2.97, 10.16, 7.59], [1.43, 9.38, 9.91], [7.89, 5.46, 7.62], [7.53, 8.56, 4.96], [5.28, 9.07, 8.72]]}}, "density": {"method": "The volume that VASP's r²SCAN+rVV10 gave after the learned potential's quench.", "known_error": "It was 4% from the measured density (root mean square) in 45 oxide glasses and dense films.", "g_per_cm3": 7.79}, "thermal_conductivity": {"method": "Calculated by the harmonic theory of Allen and Feldman, in r²SCAN+rVV10 without spin, by our plane-wave PAW DFT code. That relaxed the cell's atoms again at its volume, to 0.003 eV/Å, and found its force constants by perturbation theory, at 500 eV and Γ. They were interpolated to 4×4×4 wavevectors, with the long-ranged forces of the Born charges. A mode's diffusivity sums its couplings to the others by the heat flux, and we gave that sum's delta function a Gaussian's standard deviation of 0.97 meV, which is four spacings of the lower half of the modes. The modes have Bose–Einstein statistics, and the structure is frozen at every temperature. Anharmonicity, the long free paths of sound waves, any electrons' heat and a film's interfaces are left out.", "known_error": "It usually reads low, and it failed its check on films. For about 55 bulk oxide glasses at room temperature, it gave a median 0.8 of the measured value, and 0.65 to 1.1 for eight in ten. About a quarter of those were measured as diffusivities, which we multiplied by our own heat capacities. For 19 oxide and nitride films the median was 0.8 too, but that range was 0.5 to 1.6, and it predicted the changes between one laboratory's films no better than assuming none. In–Zn and In–Ga–Zn oxides read 0.45 to 0.75, and no oxide of Hf or Zr could be checked. Other temperatures are nearly unchecked, and the cold values can be much lower still, as Si₃N₄'s was at 100 K.", "at_300_k_w_per_m_k": 0.736, "along_x_y_and_z_at_300_k_w_per_m_k": [0.714, 0.764, 0.73], "by_temperature_w_per_m_k": {"100 K": 0.401, "150 K": 0.532, "200 K": 0.626, "250 K": 0.691, "300 K": 0.736, "400 K": 0.79, "500 K": 0.819, "600 K": 0.836}}, "dielectric_response": {"method": "Perturbation theory in r²SCAN+rVV10 by our DFT code, on a shifted 2×2×2 mesh, with the ions' part from the harmonic modes at Γ. One soft mode can dominate that part in a cell.", "known_error": "These weren't themselves checked against measurements. In 356 oxide cells both constants were a median 2% above those of a method in VASP, whose static constant erred by about 25% against measured oxides. That one was 1.6 to 1.8 times too high for five of nine films with much La or Zr, and only 0.4 to 0.6 of the four highest measured constants, those of Nb₂O₅, SrTa₂O₆, LaLuO₃ and a bismuth borate.", "electronic_dielectric_constant": 4.25, "static_dielectric_constant": 25.5, "mean_born_charges_e": {"Hf": 4.81, "La": 4.22, "O": -2.56}}, "notes_on_the_results": {"remarks": ["1 of the 6 melts showed Bragg peaks at first, and ended amorphous only when cooled again, faster."]}, "run_times": ["r²SCAN+rVV10 relaxation, perturbation theory with a field and Allen–Feldman sums in our DFT code (97 atoms): 790 s on 16 vCPUs (AMD EPYC)."]}